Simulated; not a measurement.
{"formula": "Sr2Au5Zn2", "space_group": "P4/mmm", "property": "electric field gradients and quadrupole couplings", "method": {"name": "r²SCAN", "program": "dft", "known_error": "These runs use's own PAW data, which differ from the ground state's."}, "notes": ["The gradients are for atoms at rest. Vzz is the tensor's principal value of largest size. A coupling is the size of eQVzz/h, for the isotope's tabulated quadrupole moment Q (Stone, IAEA, INDC(NDS)-0833, 2021). A site's number counts its element's sites in the structure's order.", "Spin–orbit coupling is left out, which can move the gradients at and beside Au. In our tests it moved some heavy elements' by next to nothing, and Bi's in Bi₂Se₃ by over half."], "caution": "Some of these results are doubtful; see the notes after them.", "values": {"sites": {"Sr1": {"Vzz_1e21_V_per_m2": 0.74, "asymmetry": 0.0, "isotope": "87Sr", "quadrupole_coupling_size_MHz": 5.44, "highest_NQR_line_MHz": 0.907}, "Sr2": {"Vzz_1e21_V_per_m2": -2.14, "asymmetry": 0.0, "isotope": "87Sr", "quadrupole_coupling_size_MHz": 15.8, "highest_NQR_line_MHz": 2.63}, "Au1": {"Vzz_1e21_V_per_m2": -13.0, "asymmetry": 0.0, "Vzz_axis": "along c (towards a neighbouring Zn)", "isotope": "197Au", "quadrupole_coupling_size_MHz": 172, "highest_NQR_line_MHz": 85.8}, "Au2": {"Vzz_1e21_V_per_m2": -17.8, "asymmetry": 0.19, "Vzz_axis": "at right angles to c", "isotope": "197Au", "quadrupole_coupling_size_MHz": 236, "highest_NQR_line_MHz": 119}, "Zn": {"Vzz_1e21_V_per_m2": -0.19, "asymmetry": 0.0, "isotope": "67Zn", "quadrupole_coupling_size_MHz": 0.567, "highest_NQR_line_MHz": 0.17}}}, "structure": {"cell": {"a": 4.648, "c": 9.004}, "sites": [["Sr", "1a", 0, 0, 0], ["Sr", "1b", 0, 0, 0.5], ["Au", "1c", 0.5, 0.5, 0], ["Au", "4i", 0, 0.5, 0.2343], ["Zn", "2h", 0.5, 0.5, 0.3598]], "relaxed_in": "r²SCAN", "starting_structure": "a calculated one from the Alexandria database"}, "ground_state": {"method": "r²SCAN", "program": "dft", "energy_above_hull_meV_per_atom": 106, "magnetic_order": "none"}, "notes_on_the_results": {"notes": ["By Löwdin's projections in the DFT code, Au1's d orbitals hold 9.76 electrons, and dxy + dx²−y² − (dxz + dyz)/2 − dz² is −0.02, with z along the axis of Vzz; Au2's d orbitals hold 9.75 electrons, and dxy + dx²−y² − (dxz + dyz)/2 − dz² is 0.00, with z along the axis of Vzz. These counts move charge from anions to cations, so they compare only between sites with like neighbours, and to about 0.03 electron. A positive imbalance makes Vzz more positive, but uneven p orbitals, which aren't counted, often outweigh it.", "The gradient at Au1 and Au2 is less sure than the known error says. Those of linear gold(I) were 11 to 38% too small, and those of square-planar gold(III) up to 1.9 mm/s off, most of all where the measured one is near zero.", "At Sr1, Sr2 and Zn, a coarser mesh of k-points may change the gradient by up to a quarter, or by 0.04 × 10²¹ V/m² where it is small."]}, "run_times": {"this_property": ["r²SCAN single point with electric field gradients (9 atoms, 1,944 k-points): 2.1 min on 4 vCPUs (Intel Xeon).", "r²SCAN single point with electric field gradients on a coarser k-mesh as a check (9 atoms, 968 k-points): 67 s on 4 vCPUs (Intel Xeon).", "r²SCAN single point (9 atoms, 486 k-points): 23 s on 4 vCPUs (AMD EPYC).", "Together these used 14 vCPU-minutes."]}}